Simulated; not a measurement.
{"formula": "K4PaNb3O12", "space_group": "Im-3m", "property": "Bader charges", "method": {"name": "r²SCAN, with Bader's analysis of the density", "program": "our DFT code", "known_error": "In our tests on over 100 crystals, our DFT code's and VASP's mean charges of an element differed by 0.01 e in the median, and by about 0.3 e at most, in perchlorates, where our DFT code's match a calculation with all the electrons."}, "notes": ["A Bader charge is not an oxidation state: in a salt it's usually smaller, and in an alloy it also counts how the atoms share the space.", "Our own script averages the atoms' charges, and gives any maximum of the density on a bond between two like atoms of a non-metal or metalloid to those atoms.", "The values leave out spin–orbit coupling.", "The remaining notes are on the crystal's structure and ground state.", "Few compounds of Pa have been made, so a missing competing phase is likelier than usual.", "Where empty 5f levels set the gap, that in r²SCAN can be far narrower than a hybrid functional's, and we haven't tested it against measurement."], "structure": {"cell": {"a": 8.181}, "sites": [["K", "8c", 0.25, 0.25, 0.25], ["Pa", "2a", 0, 0, 0], ["Nb", "6b", 0, 0.5, 0.5], ["O", "12d", 0.25, 0, 0.5], ["O", "12e", 0.2617, 0, 0]], "relaxed_in": "r²SCAN", "starting_structure": "a calculated one from the Alexandria database"}, "values": {"mean_charges_e": {"K": 0.84, "Pa": 2.98, "Nb": 2.88, "O": -1.25}, "mean_basin_volumes_Å3": {"K": 16.4, "Pa": 14.9, "Nb": 9.1, "O": 13.8}}, "ground_state": {"method": "r²SCAN", "program": "our DFT code", "energy_above_hull_meV_per_atom": 38, "magnetic_order": "none"}, "run_times": {"this_property": ["Our DFT code, r²SCAN single point with Bader charges (20 atoms, 6×6×6 k-mesh): 28 s on 4 vCPUs (Intel Xeon)."]}}